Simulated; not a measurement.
{"formula": "AlTi4N3", "space_group": "P6_3/mmc", "property": "dilute substitutional solute", "of": {"solute": "Mo"}, "method": {"name": "r²SCAN supercell, relaxed in a fixed cell and corrected for its strain", "program": "dft", "known_error": "In pure non-magnetic metals, plain r²SCAN missed 22 measured heats of solution by 0.13 eV on average and up to 0.5, 32 changes of volume by 0.6 Å³ and up to 3.8, with transition metals' the worst, and 18 bindings with a vacancy by 0.07 eV and up to 0.2, and all three heats at saturation were 0.3 to 0.7 eV too high; no compound was checked."}, "notes": ["One atom of Mo took the place of one of Ti or Al or N in a supercell of 144 atoms that repeats every 8.9 Å, and the atoms were relaxed in the fixed cell. Each of five unlike sites was calculated.", "An element's sites are numbered in the order in which the structure lists them."], "caution": "The crystal's structure or ground state is in some doubt; see the notes after the results.", "structure": {"cell": {"a": 2.98, "c": 23.405}, "sites": [["Al", "2c", "1/3", "2/3", 0.25], ["Ti", "4e", 0, 0, 0.1544], ["Ti", "4f", "1/3", "2/3", 0.0539], ["N", "2a", 0, 0, 0], ["N", "4f", "1/3", "2/3", 0.6052]], "relaxed_in": "r²SCAN", "starting_structure": "a measured one from the Crystallography Open Database"}, "values": {"replaces": "Ti", "site": ["Ti", "4e", 0, 0, 0.1544], "heat_of_solution_from_its_element_eV": 0.85, "chemical_potential_of_the_replaced_atom_for_that_heat_from_its_element_eV": -1.04, "heat_of_solution_at_saturation_eV": 1.07, "change_of_volume_Å3_per_solute_atom": 0.0}, "ground_state": {"method": "r²SCAN", "program": "dft", "energy_above_hull_meV_per_atom": 0, "magnetic_order": "none"}, "notes_on_the_results": {"notes": ["Its heat of solution on Ti1 is 0.85 eV, counted from bcc Mo (space group Im-3m). That is for the growth of the host that favours the solute most, with a chemical potential, counted from the element at 0 K, of −1.04 eV for Ti, in equilibrium with solid AlN from the Materials Project and solid TiN from the Materials Project. The heat would be 1.13 eV on Al, 2.32 eV on Ti2, 6.45 eV on N2 and 8.37 eV on N1, in the growth that favours each. So those differences needn't be site preferences. The Mo prefers the site of Ti1 to that of Al by 0.55 eV where the host is grown poorest in Ti, and the site of Al to that of Ti1 by 0.28 eV where it is poorest in Al or N. At saturation the heat on Ti1 is 1.07 eV, with chemical potentials, counted from the elements at 0 K, of −0.20 eV for Mo and −1.02 eV for Ti, in equilibrium with solid Mo₃Al from the Materials Project, solid Mo₃Al₈ from the Materials Project and solid TiN from the Materials Project. The higher the heat at saturation, the less dissolves.", "With the Mo on Ti1, relaxing moves the nearest atoms: 3 N by 0.04 Å outwards. The Mo ends 0.04 Å off the site, and as nearest neighbours has 3 N at 2.14 Å. By the cell's stress and the host's bulk modulus, each atom of Mo would hardly change the crystal's volume, by 0.0 Å³. The Mo has next to no moment.", "On Al the Mo would change the volume by +0.8 Å³, and has 6 Ti at 2.81 Å and 6 Al at 2.93 Å. On Ti2 it would change the volume by +1.9 Å³, and has 6 N at 2.15 to 2.18 Å. On N2 it would change the volume by +17.2 Å³, ends 1.20 Å off the site, and has 3 Ti at 2.06 to 2.23 Å. On N1 it would change the volume by +17.4 Å³, ends 0.78 Å off the site, and has 5 Ti at 2.19 to 2.62 Å and 3 N at 2.34 to 2.42 Å.", "No site between the atoms was calculated. Each cell was relaxed again after the Mo had been pushed 0.3 Å off its place, so that no symmetry could hold it. That lowered the cell's energy by 0.09 eV for the lone Mo on N2 and 1.16 eV for the lone Mo on N1, and the results above are for those forms. A lower form may still have been missed. Zero-point motion and the entropy of vibrations are left out.", "The remaining notes are on the crystal's structure and ground state.", "The ground state's bands, in r²SCAN, touch or overlap only slightly, and that functional can close a real gap."]}, "run_times": {"this_property": ["Choice of a supercell, 2 runs: 2 s each on 16 vCPUs (AMD EPYC).", "r²SCAN single point (16 atoms, 1,323 k-points): 15 s on 4 vCPUs (AMD EPYC 9R45).", "r²SCAN single point, 14 runs: from 10 s (16 atoms, 1,323 k-points) to 6.0 min (144 atoms, 18 k-points, spin-polarised) on 16 vCPUs (AMD EPYC), summing to 42 min.", "r²SCAN single point, 2 runs (144 atoms, 147 k-points): 8.2 to 9.1 min each on 32 vCPUs (AMD EPYC).", "r²SCAN relaxation in a fixed cell, 17 runs (144 atoms, 18 k-points): from 59 s (5 steps) to 6.2 min (9 steps) on 16 vCPUs (AMD EPYC), summing to 49 min.", "Together these used 33 vCPU-hours.", "Its runs, timed or not, include those on the perfect crystal, but not any shared ones behind its elements' energies and its competing phases."]}}